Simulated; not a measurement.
{"formula": "Mn2NbV3O12", "space_group": "Pm", "property": "band gap", "method": {"name": "HSE06, without phonons or spin–orbit coupling", "program": "dft", "known_error": "In our tests on 44 magnetic insulators of 3d metals, HSE06 missed the measured gap, mostly an edge of absorption, by 0.7 eV on average, and was usually too wide."}, "notes": ["Whether the gap is direct is left open, since the calculated cell is nearly 2 copies of a smaller one, whose bands it folds together.", "The remaining notes are on the crystal's structure and ground state.", "r²SCAN+U can choose the wrong magnetic order, or give one to a crystal that really has none."], "caution": "The crystal's structure or ground state is in some doubt; see the notes after the results.", "values": {"band_gap_eV": 2.14, "gap_type": null, "least_direct_gap_eV": null, "sizes_of_the_largest_moments_within_atomic_spheres_μB": {"Mn": 4.14, "V": 0.12}}, "structure": {"cell": {"a": 6.762, "b": 3.577, "c": 9.171, "beta": 109.07}, "sites": [["Mn", "1a", 0, 0, 0], ["Mn", "1b", 0.4787, 0.5, 0.494], ["Nb", "1a", 0.4461, 0, 0.8162], ["V", "1a", 0.5412, 0, 0.1893], ["V", "1b", 0.0132, 0.5, 0.682], ["V", "1b", 0.9457, 0.5, 0.3061], ["O", "1a", 0.0972, 0, 0.6877], ["O", "1a", 0.3222, 0, 0.0292], ["O", "1a", 0.4471, 0, 0.3357], ["O", "1a", 0.522, 0, 0.6427], ["O", "1a", 0.6888, 0, 0.9784], ["O", "1a", 0.8609, 0, 0.3022], ["O", "1b", 0.0379, 0.5, 0.1577], ["O", "1b", 0.1581, 0.5, 0.4649], ["O", "1b", 0.3397, 0.5, 0.8045], ["O", "1b", 0.6227, 0.5, 0.1969], ["O", "1b", 0.7967, 0.5, 0.5294], ["O", "1b", 0.9412, 0.5, 0.8409]], "relaxed_in": "r²SCAN+U (U = 1.7 eV on Mn and 1 eV on V)", "starting_structure": "a calculated one from the Open Quantum Materials Database"}, "ground_state": {"method": "r²SCAN+U", "program": "dft", "energy_above_hull_meV_per_atom": 22, "band_gap_eV": 1.22, "magnetic_order": "ferromagnetic", "kind_of_order_is_decided_in_this_method": false}, "notes_on_the_results": {"notes": ["The remaining notes are on the crystal's structure and ground state.", "The magnetic order is undecided, since the lowest states are too close to rank with confidence.", "The gap depends on the order: in r²SCAN+U and on the same k-points, another state, with opposed spins and no net moment, has a gap that is 0.24 eV wider."]}, "run_times": {"this_property": ["HSE06 single point with band energies (18 atoms, 36 k-points, bands at 8 k-points, spin-polarised): 75 s on 16 vCPUs (AMD EPYC)."]}}